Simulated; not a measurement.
{"formula": "YMnAl2", "space_group": "Cmcm", "property": "Bader charges", "method": {"name": "r²SCAN, with Bader's analysis of the density", "program": "our DFT code", "known_error": "In our tests on over 100 crystals, our DFT code's and VASP's mean charges of an element differed by 0.01 e in the median, and by about 0.3 e at most, in perchlorates, where our DFT code's match a calculation with all the electrons."}, "notes": ["A Bader charge is not an oxidation state: in a salt it's usually smaller, and in an alloy it also counts how the atoms share the space.", "Our own script averages the atoms' charges, and gives any maximum of the density on a bond between two like atoms of a non-metal or metalloid to those atoms.", "Electrons between the atoms, as in an electride, count as an atom's unless the density has a maximum there.", "The remaining notes are on the crystal's structure and ground state.", "r²SCAN can give a metal moments that are too large, or that the real one lacks, and can choose the wrong order."], "structure": {"cell": {"a": 4.357, "b": 10.493, "c": 6.77}, "sites": [["Y", "4c", 0, 0.0746, 0.25], ["Mn", "4c", 0, 0.7918, 0.25], ["Al", "8f", 0, 0.3657, 0.0568]], "relaxed_in": "r²SCAN", "starting_structure": "a calculated one from the Alexandria database"}, "values": {"mean_charges_e": {"Y": 1.54, "Mn": -0.96, "Al": -0.29}, "mean_basin_volumes_Å3": {"Y": 16.4, "Mn": 21.3, "Al": 19.9}}, "ground_state": {"method": "r²SCAN", "program": "our DFT code", "energy_above_hull_meV_per_atom": 49, "magnetic_order": "ferromagnetic"}, "run_times": {"this_property": ["Our DFT code, r²SCAN single point with Bader charges (8 atoms, 576 k-points, spin-polarised): 13 s on 16 vCPUs (AMD EPYC)."]}}